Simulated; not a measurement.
{"material": "amorphous SiO₂/largely crystalline HfO₂ with an oxide layer of 50% Mg and 50% Po, at 10.9×10¹⁴ cations/cm²", "family": "thinner and thicker dipole layers between amorphous silica and largely crystalline hafnia", "design": {"dopant": "Mg", "codopant": "Po", "share": 50, "cations": 12}, "added_cations_1e14_per_cm2": {"Mg": 5.44, "Po": 5.44}, "method": "Learned potentials made this structure. NEP89 quenched the two films, and PET-MAD relaxed them, and then, with every mass set to 25 u, melted the middle of the stack at 5000 K, held it at 3200 K for 4.5 ps, cooled it to 1400 K in 9 ps and then to 100 K, and relaxed it. r²SCAN at 500 eV (PAW, Γ point, dipole correction) then relaxed it for up to 12 steps, towards 0.12 eV/Å. Atoms tagged 0 stayed where the potentials put them, and those tagged 2 moved as one body. The undoped stacks' and crystalline oxides' values were calculated beforehand in the DFT code, with the same PAW files. A threshold shift is the vacuum step of a blank, which is the same stack with a layer of HfO₂, less this stack's. The blank's layer has as many cations as this one. What HSE06 adds to the blank is taken from a blank with eight. No cell was tested for whether bonds still join the silica to the hafnia.", "check_against_measurements": "At this dose the method failed its check. With La, Al and Y, mean shifts from the blank were 0.37 V off, where predicting no shift gives 0.29, though the three came out in the measured order. From the stack with no layer, which wasn't the check's zero, they were 0.20 V off. The measured values were interpolated or scaled from other doses, and the other elements and quantities are unchecked at this one. Measured with Mg alone, in other stacks: −0.2 V (Ritzenthaler et al., ICICDT 2015) and −0.5 V (Sato et al., VLSI Symposium 2008), both at unknown doses. No measured shift was compared for Po.", "limits": "There is no silicon channel, gate metal or fixed charge, and the layer was put at the interface by hand. The potentials have no explicit long-range electrostatics. PET-MAD's energies favour large dipoles more than r²SCAN's do, so it probably exaggerates differences between layers. The slab's free faces can set its gap. The melt's height is fixed by an assumed volume for each oxide, which the added thickness mostly repeats.", "note": "This is one small glass. Its step scatters from glass to glass by 0.6 to 1.2 V, depending on the layer, so only the mean of many is a prediction. A state's shares are as the DFT code divides it among the atoms, and another division would give other shares.", "zero_of_the_shifts": "The blank only adds HfO₂ to HfO₂, which should shift nothing, yet its vacuum step lies 0.41 ± 0.05 V from that of the stack with no layer, for an unknown cause. So the zero of these shifts is unsure by about that much, and those from the blank were mostly more negative than the measured ones.", "threshold_shift_of_all_cells_V": {"mean": -0.661, "standard_error": 0.072, "cells": 127, "mean_from_the_stack_with_no_layer": -0.252}, "r2SCAN": {"vacuum_step_hafnia_less_silica_eV": -1.094, "slab_gap_eV": 3.16, "highest_filled_state_shares": {"O": 0.95, "Si": 0.03, "Hf": 0.01, "Mg": 0.01, "Po": 0.0}, "lowest_empty_state_shares": {"O": 0.49, "Si": 0.03, "Hf": 0.0, "Mg": 0.01, "Po": 0.47}, "threshold_shift_V": -0.432, "largest_force_left_eV_per_angstrom": 0.09, "dopants": {"Mg": {"effective_coordination_number": 4.27, "oxygen_bond_angstrom": 2.012, "share_of_its_oxygens_on_Si": 0.36, "share_of_its_oxygens_on_Hf": 0.5}, "Po": {"effective_coordination_number": 3.74, "oxygen_bond_angstrom": 2.097, "share_of_its_oxygens_on_Si": 0.5, "share_of_its_oxygens_on_Hf": 0.32}}, "Si_O_Si_bridges": 38, "oxygens_on_one_Si": 20, "O_O_bonds": 0}, "structure_from_the_learned_potentials": {"cell_angstrom": [10.5, 10.5, 30.0], "elements": "O O Si Si O O O O O Si O O O Si Si Si O O Si O Si O O Si O Si O Si O O O O O O O Si Si O Si O Si Si Si O O O Si Si O Si O O O O Si O O Si O O O O O O Si O O O O O Si O Hf O O O O Hf Hf Hf O O O O O Hf O Hf O Hf O O O O Hf Hf O O Hf O O O Hf Hf Hf O O O O Hf O O Hf O O Hf Hf O O O O O O O O Hf O Hf O O O O Hf O O O Hf Hf O Hf O O Hf O O O Mg Po O Mg Po O O Po O O O O Po O O Po O O O Mg O O Po Mg O Mg Mg O", "tags": "010111000101001111101011001110110110000000100001010000011011101101010011221212221111212121112222121211121222112221121122122111121112122122211212111111111111111111111111111111", "positions_angstrom": [[4.548, 9.423, 6.235], [9.805, 3.311, 9.374], [1.286, 8.733, 8.844], [0.069, 1.891, 9.782], [5.555, 2.077, 18.54], [3.77, 1.193, 10.972], [8.358, 1.677, 8.405], [8.595, 7.397, 7.699], [8.01, 4.345, 7.51], [4.707, 6.907, 10.139], [7.079, 8.586, 5.746], [9.538, 0.789, 10.451], [4.397, 6.359, 8.622], [4.321, 5.8, 7.126], [6.712, 8.241, 11.86], [3.851, 1.816, 12.572], [9.121, 8.723, 9.93], [8.85, 4.656, 13.086], [0.516, 7.15, 14.42], [0.946, 1.65, 8.387], [9.372, 7.302, 9.142], [2.76, 8.645, 8.157], [5.92, 1.459, 9.64], [4.774, 2.804, 17.262], [8.089, 6.135, 5.519], [7.242, 4.876, 6.166], [7.529, 6.939, 12.435], [4.408, 2.081, 9.697], [7.464, 8.368, 14.887], [6.336, 0.711, 5.263], [7.714, 5.498, 15.406], [4.111, 3.615, 10.084], [6.229, 2.314, 7.303], [5.959, 7.934, 10.42], [5.098, 5.664, 11.191], [0.662, 1.818, 6.777], [0.393, 9.435, 6.17], [3.767, 2.085, 8.237], [6.037, 2.273, 5.705], [2.039, 2.406, 6.201], [8.977, 3.139, 7.974], [6.831, 1.205, 8.303], [9.122, 9.843, 11.063], [0.237, 0.528, 5.87], [6.647, 10.227, 7.682], [4.456, 2.57, 5.564], [3.451, 2.866, 6.82], [9.998, 9.933, 13.964], [1.895, 8.942, 5.728], [4.144, 4.402, 11.49], [9.952, 2.892, 6.692], [6.951, 3.549, 5.194], [3.434, 4.455, 7.102], [9.718, 8.455, 5.576], [8.378, 7.651, 6.111], [7.577, 9.631, 11.669], [1.083, 2.259, 10.996], [3.227, 8.516, 6.583], [10.038, 9.579, 12.39], [3.397, 7.628, 10.697], [4.356, 0.645, 13.497], [3.613, 6.975, 6.255], [4.925, 1.551, 16.154], [5.32, 6.661, 14.96], [6.135, 9.835, 6.185], [8.941, 6.093, 10.043], [0.512, 7.299, 9.021], [10.016, 8.465, 14.74], [0.296, 9.447, 7.783], [5.799, 5.492, 6.56], [5.908, 8.142, 14.622], [1.424, 9.637, 10.129], [1.532, 0.17, 23.277], [5.367, 8.924, 22.798], [9.46, 7.031, 20.334], [0.163, 0.174, 24.75], [1.449, 7.108, 21.202], [9.369, 1.92, 24.377], [1.531, 7.17, 23.276], [9.369, 8.918, 24.38], [2.039, 7.612, 14.742], [1.427, 8.768, 19.167], [1.667, 5.376, 19.245], [2.989, 0.099, 17.371], [5.412, 7.173, 24.756], [5.393, 6.088, 17.01], [8.224, 0.17, 24.805], [5.504, 5.446, 20.705], [2.644, 1.92, 22.993], [0.159, 5.46, 20.693], [3.451, 1.628, 20.174], [4.999, 9.244, 15.483], [0.164, 7.173, 24.75], [8.223, 3.671, 24.804], [4.116, 8.919, 24.381], [6.78, 7.17, 23.282], [4.171, 4.04, 20.275], [0.116, 5.426, 22.792], [2.285, 0.078, 19.398], [7.892, 1.92, 22.993], [10.061, 0.375, 17.029], [8.618, 1.868, 19.061], [8.575, 10.44, 18.362], [1.531, 3.67, 23.276], [5.568, 8.881, 20.68], [8.223, 7.169, 24.806], [5.412, 0.172, 24.754], [7.892, 5.421, 22.992], [0.886, 0.16, 14.456], [5.356, 2.089, 20.605], [7.894, 8.92, 22.994], [5.412, 3.672, 24.756], [4.116, 5.42, 24.382], [4.761, 3.213, 12.477], [1.333, 3.576, 21.183], [4.116, 1.919, 24.382], [8.627, 7.278, 16.222], [6.325, 5.681, 18.927], [0.117, 8.924, 22.793], [5.366, 5.425, 22.798], [6.759, 7.174, 21.106], [0.163, 3.672, 24.748], [2.971, 3.671, 24.804], [4.246, 7.077, 20.644], [3.226, 3.124, 17.616], [10.144, 1.816, 20.491], [6.548, 3.663, 21.172], [6.781, 0.169, 23.282], [6.19, 0.295, 21.133], [0.234, 2.98, 14.476], [8.745, 5.821, 17.818], [2.972, 0.17, 24.804], [2.656, 7.222, 19.422], [0.116, 1.925, 22.791], [2.645, 8.92, 22.99], [7.231, 0.424, 16.714], [9.368, 5.42, 24.378], [6.78, 3.671, 23.282], [5.365, 1.926, 22.798], [2.466, 3.429, 19.493], [9.842, 3.315, 16.881], [2.97, 7.17, 24.803], [7.883, 7.167, 19.074], [2.644, 5.42, 22.991], [5.595, 8.506, 13.04], [0.47, 6.669, 12.858], [0.092, 8.765, 20.758], [6.922, 1.04, 14.768], [7.461, 2.979, 14.696], [9.391, 4.289, 15.203], [0.949, 3.556, 12.62], [2.621, 9.044, 12.676], [2.737, 4.983, 12.058], [2.773, 9.672, 14.522], [5.482, 4.106, 16.681], [6.974, 9.119, 19.243], [8.858, 0.49, 14.313], [3.988, 9.431, 19.597], [0.699, 1.906, 16.457], [1.289, 0.248, 21.153], [2.45, 2.334, 13.19], [6.931, 4.962, 13.653], [1.059, 1.867, 18.958], [9.06, 8.462, 17.8], [9.532, 3.89, 20.204], [9.258, 6.187, 11.886], [6.763, 7.479, 17.185], [10.301, 6.114, 15.416], [5.034, 10.275, 17.379], [2.319, 7.069, 12.221], [9.514, 10.354, 20.148], [8.715, 3.824, 18.415], [3.112, 9.631, 10.922], [3.776, 6.822, 17.797]]}, "structure_after_r2SCAN": {"cell_angstrom": [10.5, 10.5, 30.0], "elements": "O O Si Si O O O O O Si O O O Si Si Si O O Si O Si O O Si O Si O Si O O O O O O O Si Si O Si O Si Si Si O O O Si Si O Si O O O O Si O O Si O O O O O O Si O O O O O Si O Hf O O O O Hf Hf Hf O O O O O Hf O Hf O Hf O O O O Hf Hf O O Hf O O O Hf Hf Hf O O O O Hf O O Hf O O Hf Hf O O O O O O O O Hf O Hf O O O O Hf O O O Hf Hf O Hf O O Hf O O O Mg Po O Mg Po O O Po O O O O Po O O Po O O O Mg O O Po Mg O Mg Mg O", "tags": "010111000101001111101011001110110110000000100001010000011011101101010011221212221111212121112222121211121222112221121122122111121112122122211212111111111111111111111111111111", "positions_angstrom": [[4.548, 9.423, 6.235], [9.81, 3.326, 9.365], [1.286, 8.733, 8.844], [0.083, 1.917, 9.776], [5.446, 2.088, 18.381], [3.784, 1.266, 10.953], [8.358, 1.677, 8.405], [8.595, 7.397, 7.699], [8.01, 4.345, 7.51], [4.791, 6.957, 10.098], [7.079, 8.586, 5.746], [9.549, 0.813, 10.414], [4.397, 6.359, 8.622], [4.321, 5.8, 7.126], [6.764, 8.314, 11.787], [3.948, 1.91, 12.526], [9.124, 8.708, 9.949], [9.004, 4.791, 13.036], [0.631, 7.36, 14.444], [0.946, 1.65, 8.387], [9.376, 7.292, 9.137], [2.76, 8.645, 8.157], [5.933, 1.491, 9.642], [4.741, 2.932, 17.1], [8.089, 6.135, 5.519], [7.242, 4.876, 6.166], [7.627, 7.062, 12.385], [4.429, 2.133, 9.679], [7.469, 8.548, 14.782], [6.336, 0.711, 5.263], [7.83, 5.635, 15.311], [4.141, 3.674, 10.057], [6.229, 2.314, 7.303], [6.058, 7.972, 10.328], [5.218, 5.714, 11.138], [0.662, 1.818, 6.777], [0.393, 9.435, 6.17], [3.767, 2.085, 8.237], [6.037, 2.273, 5.705], [2.039, 2.406, 6.201], [8.977, 3.139, 7.974], [6.831, 1.205, 8.303], [9.137, 9.88, 11.03], [0.237, 0.528, 5.87], [6.647, 10.227, 7.682], [4.456, 2.57, 5.564], [3.451, 2.866, 6.82], [10.064, 10.103, 13.903], [1.895, 8.942, 5.728], [4.237, 4.48, 11.45], [9.952, 2.892, 6.692], [6.951, 3.549, 5.194], [3.434, 4.455, 7.102], [9.718, 8.455, 5.576], [8.378, 7.651, 6.111], [7.582, 9.736, 11.613], [1.069, 2.282, 11.01], [3.227, 8.516, 6.583], [10.046, 9.634, 12.358], [3.507, 7.697, 10.688], [4.488, 0.743, 13.429], [3.613, 6.975, 6.255], [4.896, 1.719, 15.972], [5.394, 6.731, 14.864], [6.135, 9.835, 6.185], [8.988, 6.081, 10.058], [0.512, 7.299, 9.021], [10.077, 8.649, 14.717], [0.296, 9.447, 7.783], [5.799, 5.492, 6.56], [5.915, 8.241, 14.525], [1.43, 9.622, 10.138], [1.522, 0.453, 23.143], [5.357, 9.207, 22.664], [9.462, 7.309, 20.24], [0.154, 0.457, 24.616], [1.463, 7.353, 21.054], [9.359, 2.202, 24.243], [1.521, 7.453, 23.142], [9.359, 9.201, 24.246], [2.123, 7.85, 14.836], [1.491, 9.037, 19.05], [1.635, 5.63, 19.079], [2.965, 0.348, 17.257], [5.402, 7.456, 24.622], [5.433, 6.238, 16.931], [8.214, 0.452, 24.671], [5.498, 5.723, 20.578], [2.634, 2.203, 22.859], [0.146, 5.725, 20.564], [3.428, 1.943, 20.108], [4.965, 9.301, 15.383], [0.155, 7.456, 24.616], [8.214, 3.953, 24.67], [4.106, 9.201, 24.247], [6.771, 7.453, 23.148], [4.216, 4.34, 19.98], [0.107, 5.709, 22.659], [2.319, 0.363, 19.286], [7.882, 2.203, 22.86], [10.083, 0.607, 16.927], [8.606, 2.123, 18.941], [8.576, 10.695, 18.237], [1.522, 3.953, 23.142], [5.586, 9.158, 20.558], [8.213, 7.452, 24.673], [5.402, 0.455, 24.62], [7.883, 5.704, 22.859], [0.953, 0.33, 14.339], [5.35, 2.346, 20.502], [7.885, 9.202, 22.86], [5.403, 3.955, 24.622], [4.106, 5.702, 24.248], [4.878, 3.29, 12.417], [1.366, 3.87, 21.038], [4.107, 2.202, 24.249], [8.669, 7.482, 16.134], [6.387, 5.903, 18.828], [0.107, 9.207, 22.659], [5.356, 5.708, 22.665], [6.761, 7.454, 20.959], [0.154, 3.954, 24.614], [2.961, 3.954, 24.67], [4.25, 7.385, 20.474], [3.197, 3.299, 17.447], [10.142, 2.065, 20.388], [6.518, 3.931, 21.034], [6.771, 0.452, 23.148], [6.214, 0.574, 20.999], [0.382, 3.205, 14.407], [8.8, 6.064, 17.763], [2.962, 0.452, 24.671], [2.64, 7.433, 19.272], [0.107, 2.208, 22.657], [2.635, 9.203, 22.856], [7.214, 0.612, 16.614], [9.358, 5.703, 24.244], [6.77, 3.953, 23.148], [5.355, 2.208, 22.664], [2.468, 3.709, 19.347], [9.942, 3.553, 16.813], [2.961, 7.453, 24.669], [7.893, 7.421, 18.971], [2.634, 5.703, 22.858], [5.608, 8.552, 12.929], [0.623, 6.831, 12.894], [0.111, 9.032, 20.63], [6.968, 1.126, 14.644], [7.447, 3.072, 14.541], [9.562, 4.524, 15.132], [1.062, 3.652, 12.548], [2.731, 9.144, 12.679], [2.863, 5.086, 12.065], [2.854, 9.861, 14.482], [5.536, 4.238, 16.662], [6.935, 9.399, 19.065], [8.911, 0.663, 14.225], [4.089, 9.817, 19.422], [0.755, 2.116, 16.424], [1.274, 0.535, 21.006], [2.557, 2.443, 13.145], [7.085, 5.051, 13.579], [1.063, 2.121, 18.82], [9.056, 8.703, 17.688], [9.54, 4.129, 20.11], [9.395, 6.367, 11.883], [6.795, 7.64, 17.06], [10.4, 6.324, 15.421], [5.018, 10.505, 17.299], [2.472, 7.173, 12.244], [9.511, 10.602, 20.024], [8.748, 4.075, 18.304], [3.14, 9.695, 10.896], [3.828, 7.017, 17.694]]}, "run_times": ["melt and quench of 2 cells with the learned potential PET-MAD, 64 runs (174 atoms): 2,159 to 5,844 s each on 4 vCPUs (AMD EPYC, Intel Xeon).", "r²SCAN relaxation, 128 runs (174 atoms): 508 to 2,954 s each on 16 vCPUs (AMD EPYC, Intel Xeon).", "HSE06 single point, 4 runs (174 atoms): 959 to 1,443 s each on 16 vCPUs (AMD EPYC)."]}